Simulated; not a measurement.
{"formula": "FeTiNbO6", "space_group": "P4_2nm", "property": "a calculation that gave no result", "of": {"calculation": "magnetocrystalline anisotropy", "settings": {"functional": "r2SCAN", "self-consistent": false}}, "method": {"name": "magnetocrystalline anisotropy, for the crystal as relaxed in r²SCAN+U (U = 2.5 eV on Fe and 1.4 eV on Ti)", "program": "dft"}, "notes": ["The remaining notes are on the crystal's structure and ground state.", "In our tests on oxides, the gap in r²SCAN with a U missed measured ones by 0.5 eV on average, and was about as often too wide as too narrow.", "r²SCAN+U can choose the wrong magnetic order, or give one to a crystal that really has none."], "structure": {"cell": {"a": 4.657, "c": 9.05}, "sites": [["Fe", "2a", 0, 0, 0], ["Ti", "2a", 0, 0, 0.3319], ["Nb", "2a", 0, 0, 0.6661], ["O", "4c", 0.1928, 0.1928, 0.4973], ["O", "4c", 0.1966, 0.1966, 0.1695], ["O", "4c", 0.2003, 0.2003, 0.8284]], "relaxed_in": "r²SCAN+U (U = 2.5 eV on Fe and 1.4 eV on Ti)", "starting_structure": "a calculated one from the Materials Project"}, "ground_state": {"method": "r²SCAN+U", "program": "dft", "energy_above_hull_meV_per_atom": 23, "magnetic_order": "antiferromagnetic"}, "notes_on_the_results": {"notes": ["The anisotropy is not settled, since the spins' response to spin–orbit coupling comes out unstable. An unstable response may be the method's fault, or the calculated collinear order may be no minimum."]}, "run_times": {"this_calculation": ["r²SCAN single point with force-theorem magnetic anisotropy, stopped by an error, 3 runs (36 atoms, 45 k-points, spin-polarised): 2.3 to 2.8 min each on 16 vCPUs (AMD EPYC), summing to 7.3 min."]}}